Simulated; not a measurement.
{"formula": "CsAu2F7", "space_group": "C2/c", "property": "electric field gradients and quadrupole couplings", "method": {"name": "r²SCAN", "program": "dft", "known_error": "These runs use's own PAW data, which differ from the ground state's."}, "notes": ["The gradients are for atoms at rest. Vzz is the tensor's principal value of largest size. A coupling is the size of eQVzz/h, for the isotope's tabulated quadrupole moment Q (Stone, IAEA, INDC(NDS)-0833, 2021). A site's number counts its element's sites in the structure's order.", "Spin–orbit coupling is left out, which can move the gradients at and beside Au. In our tests it moved some heavy elements' by next to nothing, and Bi's in Bi₂Se₃ by over half.", "The remaining notes are on the crystal's structure and ground state.", "In our tests on compounds of Rh, Ir, Pd, Pt or Au with oxygen or a halogen, the gap in r²SCAN was typically 30 to 50% narrower than HSE06's, which may itself be too wide.", "With spin–orbit coupling a gap in r²SCAN is usually too narrow, so it needn't be nearer the real one than the gap without."], "values": {"sites": {"Cs": {"Vzz_1e21_V_per_m2": -1.98, "asymmetry": 0.78, "isotope": "133Cs", "quadrupole_coupling_size_MHz": 0.164, "highest_NQR_line_MHz": 0.033}, "Au": {"Vzz_1e21_V_per_m2": -24.8, "asymmetry": 0.7, "Vzz_axis": "at 89° to its shortest bond (to F)", "isotope": "197Au", "quadrupole_coupling_size_MHz": 327, "highest_NQR_line_MHz": 177}, "F1": {"Vzz_1e21_V_per_m2": 18.9, "asymmetry": 0.67}, "F2": {"Vzz_1e21_V_per_m2": 27.2, "asymmetry": 0.01}, "F3": {"Vzz_1e21_V_per_m2": 23.6, "asymmetry": 0.05}, "F4": {"Vzz_1e21_V_per_m2": 23.0, "asymmetry": 0.05}}}, "structure": {"cell": {"a": 11.452, "b": 10.803, "c": 7.464, "beta": 125.14}, "sites": [["Cs", "4e", 0, 0.193, 0.25], ["Au", "8f", 0.1868, 0.3999, 0.8533], ["F", "4e", 0, 0.6805, 0.25], ["F", "8f", 0.1322, 0.0333, 0.0486], ["F", "8f", 0.1421, 0.453, 0.4478], ["F", "8f", 0.2328, 0.2509, 0.7628]], "relaxed_in": "r²SCAN", "starting_structure": "a calculated one from the Materials Project"}, "ground_state": {"method": "r²SCAN", "program": "dft", "energy_above_hull_meV_per_atom": 0, "magnetic_order": "none"}, "notes_on_the_results": {"notes": ["By Löwdin's projections in the DFT code, Au's d orbitals hold 8.83 electrons, and dxy + dx²−y² − (dxz + dyz)/2 − dz² is −0.89, with z along the axis of Vzz. These counts move charge from anions to cations, so they compare only between sites with like neighbours, and to about 0.03 electron. A positive imbalance makes Vzz more positive, but uneven p orbitals, which aren't counted, often outweigh it.", "The gradient at Au is less sure than the known error says. Those of linear gold(I) were 11 to 38% too small, and those of square-planar gold(III) up to 1.9 mm/s off, most of all where the measured one is near zero."]}, "run_times": {"this_property": ["r²SCAN single point with electric field gradients (20 atoms, 100 k-points): 26 s on 4 vCPUs (Intel Xeon).", "r²SCAN single point (20 atoms, 100 k-points): 15 s on 16 vCPUs (AMD EPYC).", "Together these used 5.7 vCPU-minutes."]}}